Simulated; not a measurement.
{"formula": "Ni12AlGe3", "space_group": "P4/mmm", "property": "relaxed structure and formation energy", "method": {"name": "r²SCAN", "program": "dft", "known_error": "On magnetic metals in our tests, it missed measured formation enthalpies by 0.08 eV per atom and volumes by 2% on average. Its competing phases and elements may have used any of our builds. Put on one zero, their energies agreed within 0.13 meV per atom in nine of ten, but about one magnetic run in fifty ended in another state."}, "notes": ["A learned potential took the relaxation's first steps, and DFT finished it. No distortion of lower symmetry was looked for, except any that an order of spins or orbitals brings, so the crystal may be unstable against one.", "The hull is built from a list of measured and predicted phases of these elements, in the same method. Most of those were relaxed by a learned potential and then loosely by DFT, which in a few left the potential's cell as it was.", "In our tests the cohesive energies of 22 transition metals missed by 0.4 eV per atom on average, and a compound carries its elements' errors in proportion.", "The states at the Fermi level are averaged over about 0.1 eV.", "A label such as Ni1 counts that element's sites, in the structure's order.", "The formation energy is relative to ferromagnetic fcc Ni, fcc Al and diamond Ge.", "Our list of phases has no other structure of this formula, so none was compared."], "caution": "Some of these results are doubtful; see the notes after them.", "values": {"formation_energy_eV_per_atom": -0.29, "energy_above_hull_meV_per_atom": 0, "cohesive_energy_eV_per_atom": 4.73, "band_gap_eV": 0.0, "states_at_fermi_level_per_eV_per_atom": 0.55, "unenhanced_sommerfeld_coefficient_mJ_per_K2_per_mol_of_atoms": 1.3, "density_g_per_cm3": 8.95, "volume_Å3_per_atom": 11.01, "magnetic_order": "ferromagnetic", "kind_of_order_is_decided_in_this_method": false, "net_moment_μB_per_formula_unit": 1.61, "dimensions_of_bonding": 3, "is_polar": false, "nearest_neighbours_Å": {"Ni–Ge": 2.49, "Ni–Ni": 2.49, "Ni–Al": 2.5}, "neighbours": {"Ni1": "8 Ni at 2.50 Å and 4 Al at 2.50 Å [cuboctahedron]", "Ni2, Ni3 and Ni5": "4 Ge at 2.50 to 2.51 Å and 8 Ni at 2.49 to 2.51 Å [cuboctahedron]", "Ni4": "2 Ge at 2.49 Å, 8 Ni (6 at 2.50 and 2 at 2.51 Å) and 2 Al at 2.50 Å [cuboctahedron]", "Al": "12 Ni at 2.50 Å [cuboctahedron]", "Ge1 and Ge2": "12 Ni at 2.49 to 2.51 Å [cuboctahedron]"}, "shortest_distances_of_other_pairs_Å": {"Al–Ge": 3.52, "Al–Al": 3.53, "Ge–Ge": 3.53}, "lowest_mixture_of_other_formulas": [{"formula": "Ni15AlGe4", "space_group": "P4/mmm", "share_of_atoms": 0.833, "formation_energy_eV_per_atom": -0.281, "structure_is_from": "Alexandria"}, {"formula": "Ni6AlGe", "space_group": "P4/mmm", "share_of_atoms": 0.167, "formation_energy_eV_per_atom": -0.335, "structure_is_from": "the Materials Project"}], "energy_above_that_mixture_meV_per_atom": 0}, "structure": {"cell": {"a": 3.53, "c": 14.137}, "sites": [["Ni", "1a", 0, 0, 0], ["Ni", "1b", 0, 0, 0.5], ["Ni", "2g", 0, 0, 0.2506], ["Ni", "4i", 0, 0.5, 0.1248], ["Ni", "4i", 0, 0.5, 0.3749], ["Al", "1c", 0.5, 0.5, 0], ["Ge", "1d", 0.5, 0.5, 0.5], ["Ge", "2h", 0.5, 0.5, 0.2487]], "relaxed_in": "r²SCAN", "before_relaxation": {"source": "a calculated one from the Alexandria database", "space_group": "P4/mmm", "cell": {"a": 3.572, "c": 14.309}, "sites": [["Ni", "1a", 0, 0, 0], ["Ni", "1b", 0, 0, 0.5], ["Ni", "2g", 0, 0, 0.2506], ["Ni", "4i", 0, 0.5, 0.1248], ["Ni", "4i", 0, 0.5, 0.3748], ["Al", "1c", 0.5, 0.5, 0], ["Ge", "1d", 0.5, 0.5, 0.5], ["Ge", "2h", 0.5, 0.5, 0.2481]]}}, "notes_on_the_results": {"notes": ["The relaxed crystal is itself among the listed phases, one from Alexandria.", "The magnetic order is undecided, since the lowest states are too close to rank with confidence. DFT often gives a metal weak moments that the real one lacks, so this one's may not be real."]}, "run_times": {"relaxation_and_ground_state": ["The learned potential PET-OMat, first guess at the structure, which DFT may not use (16 atoms): 10 s on 4 vCPUs (AMD EPYC).", "r²SCAN single point, 6 runs (16 atoms): from 13 s (256 k-points, light settings) to 69 s (256 k-points, spin-polarised, light settings) on 4 vCPUs, summing to 3.5 min.", "r²SCAN single point, 10 runs (spin-polarised): from 17 s (16 atoms, 256 k-points, light settings) to 1.8 min (32 atoms, 676 k-points) on 16 vCPUs (AMD EPYC), summing to 8.1 min.", "r²SCAN relaxation (16 atoms, 256 k-points, spin-polarised, 6 steps): 24 s on 16 vCPUs (AMD EPYC).", "r²SCAN single point, 3 runs (32 atoms, 128 k-points, spin-polarised, light settings): 2.8 to 5.6 min each on 16 vCPUs (AMD EPYC), summing to 12 min.", "r²SCAN single point with band energies (16 atoms, 1,352 k-points, bands at 141 k-points, spin-polarised): 46 s on 16 vCPUs (AMD EPYC).", "Together these used 6.0 vCPU-hours."]}}